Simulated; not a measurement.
{"formula": "Cr2AlB2", "space_group": "Cmmm", "property": "Bader charges", "method": {"name": "r²SCAN, with Bader's analysis of the density", "program": "our DFT code", "known_error": "In our tests on over 100 crystals, our DFT code's and VASP's mean charges of an element differed by 0.01 e in the median, and by about 0.3 e at most, in perchlorates, where our DFT code's match a calculation with all the electrons."}, "notes": ["A Bader charge is not an oxidation state: in a salt it's usually smaller, and in an alloy it also counts how the atoms share the space.", "Our own script averages the atoms' charges, and gives any maximum of the density on a bond between two like atoms of a non-metal or metalloid to those atoms.", "Electrons between the atoms, as in an electride, count as an atom's unless the density has a maximum there.", "The remaining notes are on the crystal's structure and ground state.", "r²SCAN can give a metal moments that are too large, or that the real one lacks, and can choose the wrong order."], "values": {"mean_charges_e": {"Cr": 0.39, "Al": 1.6, "B": -1.19}, "mean_basin_volumes_Å3": {"Cr": 10.7, "Al": 7.1, "B": 9.2}}, "structure": {"cell": {"a": 2.917, "b": 10.999, "c": 2.928}, "sites": [["Cr", "4i", 0, 0.1478, 0], ["Al", "2c", 0.5, 0, 0.5], ["B", "4j", 0, 0.2945, 0.5]], "relaxed_in": "r²SCAN", "starting_structure": "a calculated one from the Materials Project"}, "ground_state": {"method": "r²SCAN", "program": "our DFT code", "energy_above_hull_meV_per_atom": 0, "magnetic_order": "antiferromagnetic"}, "run_times": {"this_property": ["Our DFT code, r²SCAN single point with Bader charges (10 atoms, 1,008 k-points, spin-polarised): 21 s on 16 vCPUs (AMD EPYC)."]}}